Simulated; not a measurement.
{"formula": "AlGeTe3", "space_group": "P-31m", "property": "phonon spectrum", "method": {"name": "harmonic phonons by finite displacements in r²SCAN+rVV10", "program": "The DFT code for the forces and phonopy 4.13 for the interpolation, with our own scripts for the force constants and sums", "known_error": "In our tests of r²SCAN on insulators without moments, the highest optical frequency at Γ, without any longitudinal shift, was typically 1.3% from the measured one (91 crystals) and the entropy at 298 K 1.2% (62), with nine in ten within about 6 and 4%, but one soft polar mode was 30% too low."}, "notes": ["The force constants are from frozen waves at 4 distinct wavevectors, on a superlattice that is at least 13 Å across.", "The LO–TO splitting is from Born charges and ε∞ found by perturbation theory with r²SCAN.", "The optical frequencies at Γ are without the shift of the longitudinal modes.", "The sums over the modes are given whether or not the crystal survives to each temperature, and leave out anharmonicity and thermal expansion.", "An instability between the calculated wavevectors could be missed, as could a weak one to a uniform strain.", "The Debye temperature is that of a Debye spectrum with the same mean frequency, and can lie far from the usual one, which rests on the sound waves.", "The dispersion's lines are in the reciprocal axes of the conventional cell, and run from Γ up to the wave that doubles the primitive cell. A point with * is interpolated, which is least sure for the lowest branches, and can make a real mode imaginary. At ζ = 0 the longitudinal modes have their shift for that direction.", "The values leave out spin–orbit coupling.", "The remaining notes are on the crystal's structure and ground state.", "The gap in r²SCAN+rVV10 is typically 20 to 30% too narrow, by our tests.", "With spin–orbit coupling a gap in r²SCAN+rVV10 is usually too narrow, so it needn't be nearer the real one than the gap without."], "values": {"has_imaginary_modes": false, "highest_frequency_cm-1": 302, "optical_frequencies_at_gamma_cm-1": [61, 65, 67, 67, 80, 80, 93, 93, 100, 100, 104, 108, 108, 113, 143, 155, 204, 204, 204, 213, 213, 241, 241, 246, 246, 293, 293], "highest_longitudinal_frequency_at_gamma_cm-1": 301, "frequencies_at_zone_boundary_cm-1": {"A": [16, 16, 35, 64, 64, 66, 69, 81, 81, 89, 89, 99, 99, 103, 108, 108, 111, 140, 157, 205, 207, 207, 216, 216, 241, 241, 248, 248, 293, 302], "M": [42, 42, 61, 65, 66, 68, 80, 81, 81, 87, 89, 93, 94, 94, 99, 107, 113, 143, 161, 194, 204, 218, 220, 225, 228, 254, 256, 257, 280, 294], "L": [43, 45, 63, 63, 67, 68, 77, 78, 83, 88, 91, 92, 92, 93, 102, 106, 113, 144, 162, 194, 201, 218, 219, 225, 228, 249, 252, 257, 278, 294]}, "dispersion_cm-1": {"(ζ, 0, 0)": {"ζ = 0": [0, 0, 0, 61, 65, 67, 67, 81, 81, 93, 93, 100, 100, 104, 109, 109, 113, 143, 155, 204, 204, 213, 213, 231, 241, 246, 246, 252, 293, 293], "ζ = 1/4*": [17, 36, 51, 59, 62, 75, 77, 81, 81, 88, 91, 92, 94, 97, 100, 111, 113, 143, 159, 197, 207, 211, 219, 230, 236, 252, 255, 258, 277, 294], "ζ = 1/2": [42, 42, 61, 65, 66, 68, 80, 81, 81, 87, 89, 93, 94, 94, 99, 107, 113, 143, 161, 194, 204, 218, 220, 225, 228, 254, 256, 257, 280, 294]}, "(ζ, ζ, 0)": {"ζ = 0": [0, 0, 0, 61, 65, 67, 67, 81, 81, 93, 93, 100, 100, 104, 109, 109, 113, 143, 155, 204, 204, 213, 213, 231, 241, 246, 246, 252, 293, 293], "ζ = 1/3*": [49, 49, 53, 59, 59, 68, 74, 74, 90, 90, 91, 96, 96, 101, 101, 111, 111, 141, 161, 191, 205, 205, 219, 219, 243, 243, 262, 271, 271, 294], "ζ = 1/2": [42, 42, 61, 65, 66, 68, 80, 81, 81, 87, 89, 93, 94, 94, 99, 107, 113, 143, 161, 194, 204, 218, 220, 225, 228, 254, 256, 257, 280, 294]}, "(0, 0, ζ)": {"ζ = 0": [0, 0, 0, 61, 65, 67, 67, 81, 81, 93, 93, 100, 100, 104, 109, 109, 113, 143, 155, 204, 204, 204, 213, 213, 241, 241, 246, 246, 293, 301], "ζ = 1/4*": [11, 11, 24, 64, 66, 66, 67, 81, 81, 91, 91, 100, 100, 104, 109, 109, 112, 141, 156, 204, 205, 205, 214, 214, 241, 241, 247, 247, 293, 302], "ζ = 1/2": [16, 16, 35, 64, 64, 66, 69, 81, 81, 89, 89, 99, 99, 103, 108, 108, 111, 140, 157, 205, 207, 207, 216, 216, 241, 241, 248, 248, 293, 302]}}, "density_of_states": {"bin_width_cm-1": 20, "percent_of_modes": [1, 3, 7, 15, 21, 10, 0, 4, 2, 3, 11, 5, 9, 5, 4, 0]}, "mean_frequency_cm-1": 142, "mean_frequency_by_element_cm-1": {"Al": 215, "Ge": 193, "Te": 102}, "debye_temperature_of_the_mean_frequency_K": 273, "widest_gap_cm-1": 28, "branch_groups": [{"branches": 17, "range_cm-1": [0, 114], "kinetic_energy_percent": {"Te": 86, "Ge": 11}}, {"branches": 1, "range_cm-1": [140, 144], "kinetic_energy_percent": {"Te": 97}}, {"branches": 1, "range_cm-1": [155, 162], "kinetic_energy_percent": {"Te": 74, "Ge": 23}}, {"branches": 11, "range_cm-1": [190, 302], "kinetic_energy_percent": {"Al": 50, "Ge": 35, "Te": 15}}], "zero_point_energy_meV_per_atom": 26.5, "vibrational_free_energy_meV_per_atom": {"50 K": 25, "100 K": 20, "200 K": -5, "298 K": -40, "600 K": -193, "1000 K": -454}, "vibrational_entropy_J_per_K_mol_atoms": {"50 K": 6.3, "100 K": 16.0, "200 K": 30.0, "298 K": 39.2, "600 K": 56.2, "1000 K": 68.9}, "isochoric_heat_capacity_J_per_K_mol_atoms": {"50 K": 10.2, "100 K": 17.5, "200 K": 22.4, "298 K": 23.7, "600 K": 24.6, "1000 K": 24.8}, "isochoric_specific_heat_at_298_K_J_per_g_K": 0.246, "mean_on_site_force_constant_N_per_m": {"Al": 78, "Ge": 192, "Te": 98}, "rms_displacement_along_one_axis_at_298_K_Å": {"Al": 0.124, "Ge": 0.113, "Te": 0.114}, "rms_displacement_along_one_axis_at_0_K_Å": {"Al": 0.059, "Ge": 0.043, "Te": 0.041}, "rms_displacement_by_axis_at_298_K_Å": {"Al": {"c": 0.149, "perpendicular to c": 0.108}, "Ge": {"c": 0.141, "perpendicular to c": 0.095}, "Te": {"c": 0.132, "perpendicular to c": 0.103}}}, "structure": {"cell": {"a": 6.935, "c": 7.166}, "sites": [["Al", "2c", "1/3", "2/3", 0], ["Ge", "2e", 0, 0, 0.1662], ["Te", "6k", 0.3623, 0, 0.2469]], "relaxed_in": "r²SCAN+rVV10", "starting_structure": "a calculated one, made by putting other elements into a structure from the Materials Project or the Crystallography Open Database and relaxing it with the learned potential PET-OMat"}, "ground_state": {"method": "r²SCAN+rVV10", "program": "dft", "energy_above_hull_meV_per_atom": 0, "magnetic_order": "none"}, "notes_on_the_results": {"notes": ["The zone's boundary is listed only where a wave doubles the cell. The softest mode there has 79% of its kinetic energy on Te and 15% on Ge, and moves the atoms mostly perpendicular to c."]}, "run_times": {"this_property": ["r²SCAN+rVV10 single point (10 atoms, 96 k-points): 14 s on 4 vCPUs (AMD EPYC).", "r²SCAN+rVV10 single point, 30 runs: from 10 s (10 atoms, 96 k-points) to 25 s (20 atoms, 48 k-points) on 16 vCPUs (AMD EPYC), summing to 9.7 min.", "r²SCAN DFPT permittivity and Born charges with their ground state (10 atoms, 96 k-points, 375-point k-mesh for the density and further k-points of its own for the field's response): 4.2 min on 4 vCPUs (Intel Xeon 6975P-C).", "phonopy, phonon spectrum and thermal properties from given force constants (10 atoms): 2 s on 4 vCPUs (AMD EPYC).", "phonopy, phonon density of states from given force constants (10 atoms): 2 s on 4 vCPUs (AMD EPYC).", "phonopy, phonon dispersion from given force constants (10 atoms): 2 s on 4 vCPUs (AMD EPYC).", "Together these used 2.9 vCPU-hours."]}}